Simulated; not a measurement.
{"formula": "HgCd2Se3", "space_group": "Cc", "property": "lattice thermal conductivity", "of": {"temperature_K": 300}, "method": {"name": "the phonons' Boltzmann equation with three-phonon, four-phonon and isotope scattering, and wave-like tunnelling between branches, on forces from r²SCAN+rVV10", "program": "The DFT code, phono3py 4.13 and FourPhonon 1.3, with our own scripts for the force constants", "known_error": "In our test of r²SCAN near 300 K on 7 crystals with such strongly damped phonons, it was typically a factor of 1.4 from the measured value, and mostly too low."}, "notes": ["Hg and Cd are ordered here on sites with like surroundings, over which a real sample may mix them at random. The conductivity is the ordered model's. Scattering by disorder is left out, so the disordered alloy's may be several times lower, above all where it mixes unlike masses.", "The conductivity is a mean over directions, for the perfect lattice as it is at 0 K, whether or not that survives to this temperature.", "The force constants were fitted to the forces in 142 randomly displaced supercells, with Born charges found by perturbation theory with r²SCAN.", "The strongest bonds set the cubic forces' share, which says little of a loosely held atom.", "The carriers' medians are weighted by the heat that each mode carries, and that of the free path needn't be the product of the other two. These medians follow whichever modes still carry the heat, so more scattering can raise them.", "Branches are counted from the lowest at each wavevector.", "The phonons' mesh has 810 wavevectors, and a listed mode's share of the heat is that of all its equivalent wavevectors together. The modes nearest Γ also stand for the longer waves that the mesh misses, so their shares, and those of the lowest frequencies, depend on the mesh. The four-phonon rates are sampled at random, so the lifetime and share of a mode that is scattered mostly that way can be far off.", "Tunnelling between branches is in the conductivity, and is left out of the shares of the heat and of the medians.", "This cell is nearly made up of copies of a smaller one, whose branches it folds together, so tunnelling's share isn't settled. In our test, on structures that a learned potential relaxed and with its forces, practically pure MgO, Si and AlN in cells of 16 to 64 atoms got 11 to 25% less conductivity than in their own cells, and up to 22% of it counted as tunnelling, against under 1%.", "An element's sites are numbered in the order in which the structure lists them.", "Wavevectors q are in the reciprocal axes of the conventional cell. After ≡ comes the shortest equivalent one.", "The values leave out spin–orbit coupling.", "The remaining notes are on the crystal's structure and ground state.", "With spin–orbit coupling a gap in r²SCAN+rVV10 is usually too narrow, so it needn't be nearer the real one than the gap without."], "caution": "Some of these results are doubtful; see the notes after them.", "values": {"conductivity_W_per_m_K": 0.7, "conductivity_by_axis_W_per_m_K": {"a": 0.73, "b": 0.65, "c": 0.74}, "isotopically_pure_conductivity_W_per_m_K": 0.71, "conductivity_in_100_nm_grains_W_per_m_K": 0.57, "conductivity_by_axis_within_one_100_nm_grain_W_per_m_K": {"a": 0.58, "b": 0.51, "c": 0.61}, "frequency_below_which_heat_is_carried_in_100_nm_grains_cm-1": {"50%": 39, "90%": 96}, "percent_of_heat_by_the_lowest_three_branches_in_100_nm_grains": 36, "lattice_thermal_diffusivity_mm2_per_s": 0.5, "isochoric_heat_capacity_MJ_per_m3_K": 1.4, "heat_carriers": {"median_free_path_nm": 7.3, "median_speed_km_per_s": 1.4, "median_lifetime_ps": 6.2, "percent_of_heat_capacity_that_carries_half_the_heat": 1.2}, "frequency_below_which_heat_is_carried_cm-1": {"50%": 26, "90%": 91}, "percent_of_heat_by_frequency_cm-1": {"0 to 20": 46, "20 to 40": 15, "40 to 60": 11, "60 to 80": 13, "80 to 100": 9, "100 to 120": 4, "over 120": 2}, "percent_of_heat_by_branch": {"1": 21, "2": 24, "3": 4, "4": 1, "5": 2, "6": 2, "7 to 36": 46}, "modes_that_carry_the_most_heat": [{"branch": 2, "at": "q = (0, 1/5, 0)", "equivalent_wavevectors": 2, "frequency_cm-1": 10, "speed_km_per_s": 1.9, "lifetime_ps": 94, "percent_of_heat": 3.3}, {"branch": 2, "at": "q = (1/9, 1/5, 0)", "equivalent_wavevectors": 4, "frequency_cm-1": 13, "speed_km_per_s": 1.8, "lifetime_ps": 55, "percent_of_heat": 2.9}, {"branch": 2, "at": "q = (1/9, 1/5, −1/9)", "equivalent_wavevectors": 4, "frequency_cm-1": 11, "speed_km_per_s": 1.5, "lifetime_ps": 66, "percent_of_heat": 2.3}, {"branch": 2, "at": "q = (1/9, 0, −1/9)", "equivalent_wavevectors": 2, "frequency_cm-1": 10, "speed_km_per_s": 1.5, "lifetime_ps": 91, "percent_of_heat": 2.0}, {"branch": 1, "at": "q = (0, 1/5, 1/9)", "equivalent_wavevectors": 4, "frequency_cm-1": 9, "speed_km_per_s": 1.4, "lifetime_ps": 62, "percent_of_heat": 2.0}, {"branch": 2, "at": "q = (0, 1/5, 1/9)", "equivalent_wavevectors": 4, "frequency_cm-1": 13, "speed_km_per_s": 1.8, "lifetime_ps": 37, "percent_of_heat": 2.0}, {"branch": 1, "at": "q = (1/9, 1/5, 0)", "equivalent_wavevectors": 4, "frequency_cm-1": 9, "speed_km_per_s": 1.4, "lifetime_ps": 56, "percent_of_heat": 1.9}, {"branch": 1, "at": "q = (1/9, 1/5, −1/9)", "equivalent_wavevectors": 4, "frequency_cm-1": 10, "speed_km_per_s": 1.5, "lifetime_ps": 51, "percent_of_heat": 1.8}], "heat_capacity_weighted_anharmonic_linewidth_percent_of_frequency": 4.3, "that_linewidth_without_four_phonon_scattering_percent": 2.1, "cubic_forces_at_classical_thermal_displacements_percent_of_harmonic": 26, "four_phonon_percent_of_heat_carrying_phonons_scattering": 36, "tunnelling_percent_of_conductivity": null}, "structure": {"cell": {"a": 7.488, "b": 12.97, "c": 7.495, "beta": 109.52}, "sites": [["Hg", "4a", 0, 0.0839, 0], ["Cd", "4a", 0.0005, 0.25, 0.5007], ["Cd", "4a", 0.4986, 0.083, 0.5007], ["Se", "4a", 0.3732, 0.4159, 0.1234], ["Se", "4a", 0.3744, 0.2486, 0.627], ["Se", "4a", 0.3773, 0.0836, 0.127]], "relaxed_in": "r²SCAN+rVV10", "starting_structure": "a calculated one from the Alexandria database"}, "ground_state": {"method": "r²SCAN+rVV10", "program": "dft", "energy_above_hull_meV_per_atom": 12, "magnetic_order": "none"}, "notes_on_the_results": {"notes": ["The conductivity would be 96% higher without four-phonon scattering, and 1% lower in the relaxation-time approximation. The rise without four-phonon scattering is more than those collisions' share suggests, partly since it rests on modes with little other scattering, which are sampled coarsely.", "Our own correction for the longest sound waves, which phono3py's mesh samples poorly, gives 10% of the conductivity.", "The grains' walls are taken to scatter every phonon. The conductivity in grains includes 0.12 W/(m K) of tunnelling, which was calculated again with the walls' scattering added to the modes' widths. The values by axis within one grain include tunnelling.", "Tunnelling isn't calculated again for the mean values without four-phonon scattering and with one isotope of each element, but is held at 0.12 W/(m K).", "By the fitted force constants, the lowest optical mode at Γ is 21 cm⁻¹, moving the atoms mostly along a, with 67% of its kinetic energy on Hg, 20% on Se (13% on Se3) and 13% on Cd; and the lowest mode of the waves that double the cell, at the zone-boundary point q = (1, 0, 0) ≡ (0, 1, 0), is 19 cm⁻¹, with 71% of its kinetic energy on Hg and 21% on Se (16% on Se1). Under 40 cm⁻¹ the fit can be off by tens of cm⁻¹, and can hide a weak instability. A mode can be low because its atoms are heavy, so these shares needn't show which atom is held most loosely.", "At 300 K its phonons are strongly damped. Heat then also shifts their frequencies, which is left out, and can change the value by a third or more.", "A separate calculation of its harmonic spectrum, by frozen waves, found no imaginary mode at its own wavevectors.", "The remaining notes are on the crystal's structure and ground state.", "In r²SCAN+rVV10, a gap as narrow as this crystal's is often half the real one, or less."]}, "run_times": {"this_property": ["Drawing of randomly displaced supercells: 2 s on 4 vCPUs (AMD EPYC).", "r²SCAN+rVV10 single point, 146 runs: from 24 s (36 atoms, 16 k-points) to 2.0 min (60 atoms, 18 k-points) on 16 vCPUs, summing to 2.5 h.", "r²SCAN DFPT permittivity and Born charges with their ground state (12 atoms, 5×5×5 k-mesh, further k-points of its own for the field's response): 3.6 min on 16 vCPUs (AMD EPYC).", "phono3py and FourPhonon, phonon Boltzmann transport with three-phonon scattering and randomly sampled four-phonon processes, after a fit of force constants to given forces (12 atoms, 810 three-phonon q-points): 7.9 min on 16 vCPUs (Intel Xeon).", "Together these used 44 vCPU-hours."]}}